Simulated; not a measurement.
{"step": "AlHF* → AlH* + F*", "face": "Ir(111)", "about": "Part of a network of reactions for the thermal atomic layer deposition of Ir on itself. The slab was cut from the crystal at rev-vdW-DF2's lattice (a = 3.859 Å), and is 11.1 Å thick, with its lowest 67% of atoms held. In rev-vdW-DF2's tests of this slab with Cl, CO and an adatom, a finer k-mesh than the energies' moved an energy of adsorption by up to 0.02 eV (1.0%), a wider cell (where the site was the same) by 0.05 eV (2.3%), and more held layers by 0.06 eV (2.9%), where the percentages are of those energies' mean size.", "method": "Plane-wave PAW DFT in our DFT code. rev-vdW-DF2 made the structures and vibrations, from starts that learned potentials proposed, and r²SCAN+rVV10, optB88-vdW and RPBE are single points on those structures. optB88-vdW is close kin to rev-vdW-DF2, so their agreement shows little, and RPBE has no dispersion, so it binds large fragments too weakly. A star marks what is adsorbed. Each fragment is alone in its cell on a clean face, where a film that grows is crowded and rough. Energies are electronic, with no zero-point energy unless they say so. The slab is Ir96, with its lowest 64 atoms held, in a cell of 1.03 nm² by 27.5 Å, with a dipole correction. Its k-mesh is 2×2 shifted for structures and 3×3 shifted for energies, which are extrapolated from a Gaussian smearing of 0.2 eV. Each energy had a search for lower electronic states. rev-vdW-DF2's also tested for a magnet, and the other methods have spin only where it found one. Wavenumbers are with the slab held still, so by the reduced mass the stretch of a bond to one of its atoms is too low, by up to about half where that atom is much the lighter. Reactants and products are each at their lowest found, and apart, from runs that aren't among those timed here. Atoms count as bonded within 1.22 times the sum of their covalent radii plus 0.1 Å, and hollows of different stacking aren't told apart.", "search": "The learned potential PET-MAD began 18 scans and 40 guesses with the bonds half made, and refined the lowest, which it also tried at 24 other places. Another learned potential climbed from 32 copies of the lowest tops. A second search began from a low pose of AlHF* that DFT had relaxed, and DFT also tried pulling that apart. DFT tried 6 of the lowest paths, and a lower one may exist. Moves between sites and conformers are taken to be faster than the step. One calculator jumped between all these structures, which is the likely cause of any warning on its trajectory's energy.", "known_errors": ["Against 15 barriers of small molecules on Ru, Rh, Ir and NiAl, derived from measurements (three are those of functionals that match molecular beams, one of them RPBE), the mean absolute error was 0.41 eV (46% of the mean size) in rev-vdW-DF2, 0.50 (55%) in r²SCAN+rVV10, 0.35 (39%) in optB88-vdW and 0.16 (18%) in RPBE. On average rev-vdW-DF2 put the 7 from the gas 0.56 eV (77%) too low, the 5 splittings on the surface 0.29 eV (31%) too low and the 3 recombinations 0.28 eV (22%) too high. In rev-vdW-DF2, 29 differences between them of over 0.2 eV (0.87 on average) were 58% off, and 86% had the right sign. So rev-vdW-DF2 missed our pass mark (0.2 eV and 25%, with differences under 50% off and 85% right in sign). RPBE met it. Trends between faces are barely tested. No measured case had a halogen, a precursor or a large ligand, or was on Mo or a silicide.", "In all 26 whole reactions that were checked against tabulated enthalpies (of metal halides, carbonyls and RuO₄), all four methods put the way from the gaseous precursor to the film too far uphill, by a mean 1.6 to 1.9 eV a molecule (47% to 57% of the mean size). Their spread doesn't show this error, and how it's shared among the steps is unknown.", "A random 162 steps were searched again on PET-MAD alone, about three times as hard and from another seed. In rev-vdW-DF2 its top was over 0.1 eV lower (about 14% of a typical barrier) in 24, and that much higher in 11. Only 10 of the lower ones were converged saddles that lead to the products, and those were at most 0.5 eV lower.", "As a test of the program alone, VASP made r²SCAN+rVV10 single points on the same structures for 1099 steps of smaller fragments without spin. Its barriers differed from our DFT code's by a mean 0.004 eV (0.6% of their mean size), and by at most 0.03."], "outcome": "The top is a saddle that was converged on DFT's forces, with a negative curvature along its mode. DFT relaxations from its two sides gave the structures before and after it. Those could stop at 0.05 eV/Å, so either may be a shelf and no true minimum.", "top_above_the_reactants_eV": {"rev-vdW-DF2": 2.37, "r²SCAN+rVV10": 2.5, "optB88-vdW": 2.39, "RPBE": 2.6, "range": "0.23 eV, 9% of their mean size (0.13 eV without RPBE)"}, "reaction_energy_eV": {"rev-vdW-DF2": 2.45, "r²SCAN+rVV10": 2.6, "optB88-vdW": 2.4, "RPBE": 2.51, "range": "0.20 eV, 8% of their mean size (0.20 eV without RPBE)", "signs": "agree"}, "rates": {"about": "By transition-state theory, at kT/h over the highest in free energy of the top and the two sides, with no tunnelling, diffusion or count of equivalent paths. Where two fragments meet, a constant is per site, and is to be multiplied by both coverages. The adsorbate's atoms vibrate harmonically on a rigid slab, with imaginary modes and those under 50 cm⁻¹ raised to that, which understates the entropy of what is loosely bound.", "°C": [200, 300, 400], "forward": {"rev-vdW-DF2_zero_point_change_to_the_top_eV": -0.03, "rev-vdW-DF2_prefactor_over_the_top_at_300_°C_per_s": "2.2e+12", "log10_rate_constant_per_s": {"rev-vdW-DF2": [-12.6, -8.2, -5.1], "r²SCAN+rVV10": [-14.2, -9.4, -6.1], "optB88-vdW": [-12.8, -8.4, -5.3], "RPBE": [-15.1, -10.3, -6.9], "range": [2.5, 2.1, 1.8], "range_without_RPBE": [1.6, 1.2, 1.0]}}, "backward": {"rev-vdW-DF2_zero_point_change_to_the_top_eV": 0.0, "rev-vdW-DF2_prefactor_over_the_top_at_300_°C_per_s": "1.6e+12", "log10_rate_constant_per_s": {"rev-vdW-DF2": [13.0, 12.9, 12.8], "r²SCAN+rVV10": [13.0, 13.1, 12.9], "optB88-vdW": [12.3, 12.3, 12.3], "RPBE": [11.1, 11.3, 11.4], "range": [1.9, 1.8, 1.5], "range_without_RPBE": [0.7, 0.8, 0.6]}}}, "in_rev-vdW-DF2": {"apart": {"AlHF*": "Al to 3 Ir; H to 1 Ir", "AlH*": "Al to 3 Ir", "F*": "F to 1 Ir"}, "along_the_path": {"before": {"eV_against_the_top_on_the_structures_mesh": -2.38, "parting_Al1–F2_Å": 1.65, "bonded": "Al to 3 Ir; H to 1 Ir"}, "top": {"eV_against_the_top_on_the_structures_mesh": 0.0, "parting_Al1–F2_Å": 2.85, "bonded": "Al to 3 Ir; F to 1 Ir; H to 1 Ir"}, "after": {"eV_against_the_top_on_the_structures_mesh": 0.0, "parting_Al1–F2_Å": 3.04, "bonded": "Al to 3 Ir; F to 1 Ir; H to 1 Ir"}}, "at_the_top": {"bonds_to_the_slab_Å": {"Al1–Ir(s)": [2.42, 2.48, 2.52], "F2–Ir(s)": [2.01], "H3–Ir(s)": [1.64]}, "own_bonds_Å": {"Al1–H3": 2.03}, "bader_charge_e": 0.67, "bader_charges_e": {"Al1": 1.5, "F2": -0.63, "H3": -0.2}, "work_function_eV": {"clean": 5.75, "with_it": 5.42}, "d_band_centre_of_the_bonded_atoms_when_clean_eV": -2.13, "largest_move_of_a_slab_atom_Å": 0.13, "wavenumbers_cm-1": "17i 128 154 211 309 425 434 571 1898", "structure_Å": "Al1 0.00 0.00 1.89; F2 0.07 -2.84 2.08; H3 1.83 -0.85 1.69; Ir(s) -1.36 -0.68 0.01; Ir(s) 1.55 -0.68 0.08; Ir(s) 0.09 1.75 0.07; Ir(s) 0.09 -3.04 0.08"}}, "notes": ["In rev-vdW-DF2, r²SCAN+rVV10 the top lies below the reactants or the products, so the barrier is only the rise to the higher of those."], "doubts": ["Some of these results are doubtful; see the notes after them."], "notes_on_the_results": {"doubts": ["AlHF* is 1.43 eV higher in rev-vdW-DF2 in the lowest pose found with no bond past the usual limit."]}, "run_times": ["a search for a fragment's poses with the learned potential PET-MAD (99 atoms): 218 s on 16 vCPUs (Intel Xeon).", "a search for a step's saddles with the learned potential PET-MAD, 2 runs (99 atoms): 1,141 to 1,733 s each on 16 vCPUs (AMD EPYC, Intel Xeon).", "rev-vdW-DF2 search for a saddle and its ends in our DFT code, with the learned potential PET-MAD choosing the steps, 4 runs (99 atoms): 663 to 2,117 s each on 16 vCPUs (AMD EPYC, Intel Xeon).", "rev-vdW-DF2 relaxation of a slab in our DFT code (96 atoms): 58 s on 16 vCPUs (AMD EPYC).", "rev-vdW-DF2 single point on a slab in our DFT code, with a search for lower electronic states, 3 runs (96 to 99 atoms): 30 to 460 s each on 16 vCPUs (AMD EPYC).", "r²SCAN+rVV10 single point on a slab in our DFT code, with a search for lower electronic states, 2 runs (96 to 99 atoms): 206 to 418 s each on 16 vCPUs (AMD EPYC).", "optB88-vdW single point on a slab in our DFT code, with a search for lower electronic states, 2 runs (96 to 99 atoms): 52 to 68 s each on 16 vCPUs (AMD EPYC).", "RPBE single point on a slab in our DFT code, with a search for lower electronic states, 2 runs (96 to 99 atoms): 39 to 110 s each on 16 vCPUs (AMD EPYC, Intel Xeon).", "searches for saddles and their ends with a learned potential, and not DFT (99 atoms): 13 s on one shared H100.", "rev-vdW-DF2 force constants of an adsorbate by finite differences in our DFT code (99 atoms): 441 s on 16 vCPUs (AMD EPYC)."]}